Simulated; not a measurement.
{"formula": "Sr2NiIr2", "space_group": "Immm", "property": "orbital make-up of the electronic states", "method": {"name": "r²SCAN, with Löwdin's projections of the states", "program": "our DFT code", "known_error": "In our tests on 61 crystals, our DFT code and VASP agreed within 0.05 eV on a centre and 1 point on a share nine times in ten, but another choice of orbitals often changes a share by 10 to 60% of itself, and typically moves a centre by 0.1 eV, or by 0.3 for an early metal's d and 0.7 for a metal's p."}, "notes": ["Our DFT code projects the states on free atoms' orbitals, made orthogonal by Löwdin's method, and our own script averages over energy, so counts and shares are approximate.", "A shell's centre is the mean energy of the middle 80% of its filled states, over all its element's atoms, and its marks are the means around their 10% and 90% points. Its count includes its share of the bonds, so a formally empty shell has one too.", "Energies are from the Fermi level, and states are counted down to −12 eV. A shell may have gaps between its marks, so its centre is a mean and needn't be a level. Weight in a distant band can pull a mark far out, and the centre too.", "Densities of states are of both spins, and are converged to about 5%, except beside narrow peaks and in dips. Those at the Fermi level are averaged over about 0.1 eV, so beside a steep edge they take in its tail.", "The rest of the states lies in shells that aren't named, such as most elements' outer s, or in no orbital, as between the atoms. Most metals' empty p shells aren't projected on, so their neighbours' counts and shares take in part of that weight.", "The empty d shell of Sr is projected on for the shares, and not for the counts.", "The d shell of Sr is wide enough to take in part of the neighbours' states, so its weight at the Fermi level can be too high.", "These states are calculated without spin–orbit coupling, which would split Ir 5d."], "structure": {"cell": {"a": 4.504, "b": 4.991, "c": 9.709}, "sites": [["Sr", "4i", 0, 0, 0.3082], ["Ni", "2b", 0, 0.5, 0.5], ["Ir", "4g", 0, 0.2521, 0]], "relaxed_in": "r²SCAN", "starting_structure": "a calculated one from the Alexandria database"}, "values": {"filled_shells": {"Ni 3d": {"electrons_per_atom": 8.9, "centre_eV": -1.4, "lower_mark_eV": -3.0, "upper_mark_eV": -0.5}, "Ir 5d": {"electrons_per_atom": 8.3, "centre_eV": -2.83, "lower_mark_eV": -4.7, "upper_mark_eV": -1.0}}, "states_at_the_fermi_level_per_eV_per_atom": 0.43, "mean_states_per_eV_per_atom_in_ranges_from_the_fermi_level": {"−1.5 to 0 eV": 1.25, "−0.3 to 0 eV": 0.49, "0 to 0.3 eV": 0.48, "0 to 1.5 eV": 0.67}, "shares_at_the_fermi_level_percent": {"Ir 5d": 46, "Ni 3d": 25, "Sr 4d": 14, "the rest": 15}, "states_at_the_fermi_level_per_eV_per_atom_of_its_element": {"Sr 4d": 0.15, "Ni 3d": 0.53, "Ir 5d": 0.49}}, "ground_state": {"method": "r²SCAN", "program": "our DFT code", "energy_above_hull_meV_per_atom": 30, "magnetic_order": "none"}, "notes_on_the_results": {"notes": ["Within 1.5 eV of the Fermi level the density of states, per eV and atom and averaged over about 0.1 eV, is highest (2.04) at −1.30 eV. It stays above half of that from −2.58 to −0.38 eV, which reaches beyond those 1.5 eV. Within 1.5 eV of the Fermi level it is lowest (0.43) at the Fermi level."]}, "run_times": {"this_property": ["Our DFT code, r²SCAN single point with density of states, 2 runs (5 atoms, 9×9×9 k-mesh, 16×16×16 k-mesh for the density of states): 19 to 23 s each on 16 vCPUs (AMD EPYC).", "Of these, the runs added for the analysis of the shells (methods run: r²SCAN) used 5.1 vCPU-minutes.", "Of these, the runs added for the analysis of the Fermi level (methods run: r²SCAN) used 6.1 vCPU-minutes.", "A calculation may also rest on runs that weren't added for it."]}}